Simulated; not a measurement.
{"material": "amorphous Zn₆₀Sn₄₀ oxide", "nominal_atomic_percent": {"O": 58.33, "Sn": 16.67, "Zn": 25.0}, "how_its_cells_were_made": "The learned potential PET-MAD-S 1.6 cooled 6 melts of about 102 atoms (starting temperature 3100 to 3500 K) at 68 to 77 K/ps, with its pressure corrected to DFT's, to 45% of their starting temperature, and then to 300 K in a few ps. VASP, in r²SCAN+rVV10 without spin, then relaxed each glass's atoms and volume at 0 K. Springs kept the hot anions from pairing. So fast a quench leaves more disorder than a real glass has, and the composition may really crystallise or unmix.", "cell": "Number 3 of 6. One cell's values scatter about the glass's.", "atoms_in_the_cell": {"O": 59, "Sn": 17, "Zn": 25}, "structure": {"method": "A learned potential's quench, last relaxed in r²SCAN+rVV10 by our DFT code.", "cubic_cell_side_angstrom": 10.7, "positions_angstrom": {"O": [[4.12, 0.89, 1.95], [8.9, 5.69, 2.78], [4.08, 1.58, 7.34], [1.19, 5.63, 2.19], [1.3, 9.74, 8.15], [5.82, 5.83, 3.6], [7.42, 1.51, 6.82], [7.62, 4.03, 0.62], [7.28, 9.35, 5.93], [2.73, 3.53, 3.25], [6.65, 0.97, 3.81], [1.57, 1.69, 9.35], [0.43, 5.89, 5.04], [6.79, 6.48, 1.18], [8.35, 6.38, 5.51], [10.7, 8.3, 2.97], [2.06, 8.64, 4.83], [9.38, 9.6, 8.18], [1.4, 1.77, 1.42], [7.79, 6.95, 8.45], [5.08, 8.98, 1.57], [4.03, 0.18, 4.47], [6.34, 9.97, 8.51], [10.18, 1.25, 7.23], [9.63, 0.68, 4.7], [7.78, 3.57, 4.05], [5.77, 5.24, 9.67], [4.69, 7.99, 9.54], [2.74, 7.73, 2.33], [7.85, 8.54, 3.08], [1.62, 3.5, 6.44], [9.09, 1.48, 9.62], [10.52, 3.11, 3.79], [8.27, 1.47, 1.72], [5.38, 6.97, 6.66], [10.47, 3.9, 0.76], [6.83, 4.55, 6.86], [10.64, 6.29, 7.67], [3.37, 4.74, 7.67], [1.5, 0.82, 5.27], [2.36, 7.34, 7.36], [4.02, 5.53, 1.19], [1.8, 8.06, 10.46], [4.86, 8.48, 4.22], [3.91, 9.42, 7.11], [1.74, 5.21, 9.89], [8.91, 4.45, 8.98], [9.39, 6.78, 0.01], [5.6, 3.37, 2.12], [1.73, 10.25, 2.61], [6.23, 0.88, 0.07], [3.85, 2.83, 10.21], [7.53, 9.07, 0.14], [9.5, 3.73, 6.36], [10.1, 9.06, 5.69], [4.8, 3.28, 4.94], [3.6, 10.32, 10.11], [3.04, 6.11, 4.97], [10.3, 9.98, 0.03]], "Sn": [[2.33, 6.38, 0.71], [0.2, 2.35, 5.65], [2.93, 8.8, 8.86], [1.44, 6.96, 3.71], [0.06, 0.39, 9.07], [7.17, 4.74, 2.48], [8.75, 10.59, 6.5], [2.88, 1.31, 0.25], [5.65, 9.69, 10.39], [1.03, 3.53, 2.23], [1.66, 5.53, 6.67], [8.76, 5.49, 7.23], [0.57, 9.99, 4.27], [3.75, 7.86, 5.84], [6.17, 1.46, 1.95], [3.63, 9.59, 2.88], [7.69, 5.68, 10.17]], "Zn": [[3.72, 1.96, 3.77], [9.07, 2.74, 0.41], [5.03, 4.0, 0.33], [6.5, 8.31, 7.58], [4.15, 4.77, 3.67], [5.12, 6.8, 0.24], [8.68, 2.6, 8.01], [2.47, 3.56, 9.07], [8.9, 8.41, 9.63], [5.98, 10.13, 4.69], [6.45, 5.88, 5.39], [8.43, 0.07, 0.34], [10.55, 5.26, 10.06], [5.23, 5.34, 7.85], [5.71, 0.82, 7.7], [3.09, 0.31, 6.29], [0.21, 8.27, 7.35], [6.15, 7.73, 2.76], [3.66, 3.2, 6.46], [8.95, 7.43, 1.92], [9.49, 4.85, 4.4], [0.84, 9.16, 1.22], [8.59, 8.12, 4.73], [8.6, 1.84, 3.57], [6.64, 2.94, 5.53]]}}, "density": {"method": "The volume that VASP's r²SCAN+rVV10 gave after the learned potential's quench.", "known_error": "It was 4% from the measured density (root mean square) in 45 oxide glasses and dense films.", "g_per_cm3": 6.23}, "thermal_conductivity": {"method": "Calculated by the harmonic theory of Allen and Feldman, in r²SCAN+rVV10 without spin, by our plane-wave PAW DFT code. That relaxed the cell's atoms again at its volume, to 0.003 eV/Å, and found its force constants by perturbation theory, at 500 eV and Γ. They were interpolated to 4×4×4 wavevectors, with the long-ranged forces of the Born charges. A mode's diffusivity sums its couplings to the others by the heat flux, and we gave that sum's delta function a Gaussian's standard deviation of 1 meV, which is four spacings of the lower half of the modes. The modes have Bose–Einstein statistics, and the structure is frozen at every temperature. Anharmonicity, the long free paths of sound waves, any electrons' heat and a film's interfaces are left out.", "known_error": "It usually reads low, and it failed its check on films. For about 55 bulk oxide glasses at room temperature, it gave a median 0.8 of the measured value, and 0.65 to 1.1 for eight in ten. About a quarter of those were measured as diffusivities, which we multiplied by our own heat capacities. For 19 oxide and nitride films the median was 0.8 too, but that range was 0.5 to 1.6, and it predicted the changes between one laboratory's films no better than assuming none. In–Zn and In–Ga–Zn oxides read 0.45 to 0.75, and no oxide of Hf or Zr could be checked. Other temperatures are nearly unchecked, and the cold values can be much lower still, as Si₃N₄'s was at 100 K.", "at_300_k_w_per_m_k": 0.812, "along_x_y_and_z_at_300_k_w_per_m_k": [0.825, 0.814, 0.797], "by_temperature_w_per_m_k": {"100 K": 0.461, "150 K": 0.604, "200 K": 0.7, "250 K": 0.766, "300 K": 0.812, "400 K": 0.867, "500 K": 0.896, "600 K": 0.914}}, "dielectric_response": {"method": "Perturbation theory in r²SCAN+rVV10 by our DFT code, on a shifted 2×2×2 mesh, with the ions' part from the harmonic modes at Γ. One soft mode can dominate that part in a cell.", "known_error": "These weren't themselves checked against measurements. In 356 oxide cells both constants were a median 2% above those of a method in VASP, whose static constant erred by about 25% against measured oxides. That one was 1.6 to 1.8 times too high for five of nine films with much La or Zr, and only 0.4 to 0.6 of the four highest measured constants, those of Nb₂O₅, SrTa₂O₆, LaLuO₃ and a bismuth borate.", "electronic_dielectric_constant": 4.34, "static_dielectric_constant": 14.4, "mean_born_charges_e": {"O": -2.07, "Sn": 3.97, "Zn": 2.19}}, "run_times": ["r²SCAN+rVV10 relaxation, perturbation theory with a field and Allen–Feldman sums in our DFT code (101 atoms): 712 s on 16 vCPUs (AMD EPYC)."]}